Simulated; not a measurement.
{"formula": "Mg4GaAl", "space_group": "Amm2", "property": "Bader charges", "method": {"name": "r²SCAN, with Bader's analysis of the density", "program": "our DFT code", "known_error": "In our tests on over 100 crystals, our DFT code's and VASP's mean charges of an element differed by 0.01 e in the median, and by about 0.3 e at most, in perchlorates, where our DFT code's match a calculation with all the electrons."}, "notes": ["Sites are numbered by element in the order of the structure's list, and are given only where an element's atoms differ by 0.05 e or more.", "A Bader charge is not an oxidation state: in a salt it's usually smaller, and in an alloy it also counts how the atoms share the space.", "Our own script averages the atoms' charges, and gives any maximum of the density on a bond between two like atoms of a non-metal or metalloid to those atoms.", "Electrons between the atoms, as in an electride, count as an atom's unless the density has a maximum there."], "values": {"mean_charges_e": {"Mg": 1.24, "Ga": -2.42, "Al": -2.54}, "charges_of_unlike_sites_e": {"Mg1": 1.31, "Mg2": 1.27, "Mg3": 1.13, "Mg4": 1.25}, "mean_basin_volumes_Å3": {"Mg": 9.3, "Ga": 39.6, "Al": 42.4}}, "structure": {"cell": {"a": 4.313, "b": 4.286, "c": 12.899}, "sites": [["Mg", "2a", 0, 0, 0], ["Mg", "2a", 0, 0, 0.3255], ["Mg", "2b", 0.5, 0, 0.1572], ["Mg", "2b", 0.5, 0, 0.83], ["Ga", "2a", 0, 0, 0.659], ["Al", "2b", 0.5, 0, 0.4966]], "relaxed_in": "r²SCAN", "starting_structure": "a calculated one from the Alexandria database"}, "ground_state": {"method": "r²SCAN", "program": "our DFT code", "energy_above_hull_meV_per_atom": 64, "magnetic_order": "none"}, "notes_on_the_results": {"notes": ["The remaining notes are on the crystal's structure and ground state.", "The crystal's relaxation began in space group Pm with 6 atoms in the primitive cell, and ended within 0.03 Å of the higher symmetry of space group Amm2."]}, "run_times": {"this_property": ["Our DFT code, r²SCAN single point with Bader charges (6 atoms, 756 k-points): 23 s on 4 vCPUs (AMD EPYC)."]}}